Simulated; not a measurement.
{"material": "amorphous Co₆₇Ta₁₈Si₁₅", "nominal_atomic_percent": {"Co": 67.0, "Si": 15.0, "Ta": 18.0}, "how_its_cells_were_made": "The learned potential PET-OMat-S 1.0 cooled 4 melts of about 100 atoms (starting temperature 2300 to 2400 K) at 25 to 27 K/ps, with its pressure corrected to DFT's, to 45% of their starting temperature, and then to 300 K in a few ps. VASP, in r²SCAN at one k-point, with collinear spin from a ferromagnetic start, then relaxed each glass's atoms and volume at 0 K. So fast a quench leaves more disorder than a real glass has, and the composition may really crystallise or unmix.", "cell": "Number 3 of 4. One cell's values scatter about the glass's.", "atoms_in_the_cell": {"Co": 66, "Si": 15, "Ta": 18}, "structure": {"method": "A learned potential's quench, relaxed in r²SCAN by VASP.", "cubic_cell_side_angstrom": 10.612, "positions_angstrom": {"Co": [[8.89, 7.93, 5.36], [5.08, 2.24, 9.02], [8.57, 10.16, 6.07], [10.56, 9.18, 6.73], [9.23, 7.18, 10.29], [1.36, 2.71, 10.37], [2.87, 7.22, 1.87], [3.83, 5.24, 0.94], [9.67, 8.18, 2.8], [9.42, 10.48, 2.11], [4.35, 0.29, 7.78], [4.04, 1.18, 2.1], [5.14, 4.41, 4.84], [8.71, 6.56, 8.08], [7.5, 3.88, 1.24], [0.68, 7.95, 4.82], [8.24, 4.98, 9.89], [7.14, 8.02, 7.03], [9.78, 3.82, 5.32], [9.87, 1.33, 0.12], [6.8, 0.72, 5.1], [1.32, 2.86, 4.63], [3.67, 2.54, 4.08], [7.31, 3.12, 5.12], [10.49, 1.92, 2.74], [7.61, 7.16, 3.42], [0.26, 4.26, 3.09], [4.94, 3.74, 2.18], [7.67, 0.06, 10.44], [3.78, 6.08, 6.09], [6.07, 2.08, 0.8], [5.51, 8.44, 2.7], [10.43, 6.33, 6.73], [5.74, 8.89, 8.97], [8.98, 1.44, 4.47], [0.77, 3.84, 6.97], [8.36, 1.97, 6.89], [10.35, 2.41, 8.6], [2.19, 2.89, 2.15], [1.42, 5.55, 5.25], [10.38, 10.08, 4.28], [2.19, 9.05, 0.24], [3.0, 4.42, 9.63], [9.3, 0.16, 8.44], [2.31, 6.67, 10.02], [6.6, 6.2, 1.26], [4.17, 6.71, 8.56], [2.83, 1.28, 5.97], [2.08, 10.14, 7.59], [10.13, 9.48, 0.17], [1.2, 9.05, 2.57], [8.06, 9.63, 3.71], [5.69, 6.8, 4.95], [6.52, 0.21, 2.36], [2.11, 5.61, 7.76], [6.81, 6.88, 9.46], [0.96, 6.57, 2.96], [1.95, 0.8, 3.66], [4.35, 4.32, 7.67], [6.89, 4.91, 3.35], [0.8, 0.31, 9.24], [6.78, 3.88, 7.65], [2.08, 7.72, 6.76], [1.44, 5.01, 1.02], [6.39, 9.0, 5.03], [3.03, 0.68, 9.85]], "Si": [[9.88, 6.06, 4.3], [8.24, 8.81, 8.99], [9.08, 4.14, 7.61], [3.36, 8.93, 9.0], [3.73, 2.64, 0.31], [5.93, 6.05, 7.39], [10.12, 3.46, 0.86], [3.5, 9.54, 2.11], [8.16, 1.67, 1.63], [8.69, 3.53, 3.27], [5.91, 2.2, 3.53], [5.02, 6.18, 2.83], [0.62, 7.39, 0.84], [2.94, 3.84, 5.93], [2.01, 9.8, 5.36]], "Ta": [[3.23, 7.77, 4.23], [0.26, 5.06, 9.39], [4.55, 8.58, 6.69], [2.82, 4.89, 3.39], [0.56, 8.04, 8.84], [4.44, 10.59, 4.39], [4.72, 7.55, 0.29], [7.8, 5.53, 5.7], [1.45, 0.6, 1.2], [9.2, 5.79, 1.67], [5.2, 2.29, 6.35], [7.88, 2.48, 9.52], [2.5, 2.39, 8.15], [5.67, 4.61, 9.94], [7.59, 8.53, 1.1], [6.79, 0.17, 7.8], [0.17, 1.2, 6.34], [5.12, 10.48, 0.09]]}}, "density": {"method": "The volume that VASP's r²SCAN gave after the learned potential's quench.", "known_error": "Against 31 measured amorphous metals it was 3% high on average, and its root-mean-square error in a change was 9%.", "g_per_cm3": 10.5}}